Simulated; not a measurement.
{"formula": "Nb6MnGa", "space_group": "Pm-3", "property": "optical response and colour of a metal", "method": {"name": "r²SCAN", "program": "dft", "known_error": "In our tests on 21 metals, its reflectance near 633 nm missed the measured one by 4 percentage points in the median, but by 19 to 28 in copper, TiN and AuAl₂, and in an earlier test by 38 in VN."}, "notes": ["The spectrum is that of independent particles, without local fields or spin–orbit coupling. The free electrons' damping isn't calculated, but taken as 0.1 eV. The transitions between bands are smeared by 0.1 eV, and their lifetimes, which would smooth peaks and dips, are left out.", "A reflectance is a flat surface's at normal incidence, and the colour is that of its mirror reflection in daylight. They and ε are means over polarisations. The film is free-standing and has that mean ε, and the sunlight is AM1.5G. The sphere is far smaller than the wavelength, and a value for a range is a mean over photon energy.", "These are the figures of the magnetic order that is given, and can change much with that order. The plasma energy and colour can be far off if the moments are false.", "The lowest plasmon is taken as the first energy at which ε₁ rises through zero with an ε₂ under 2, or under 5 if that zero is sharp. The strongest peak of energy loss can lie far higher. Over 8 eV ε₁ often grazes zero, so the plasmon can be many eV wide, and another zero could have counted. Its energy hasn't been tested against measurement.", "The remaining notes are on the crystal's structure and ground state.", "r²SCAN can give a metal moments that are too large, or that the real one lacks, and can choose the wrong order."], "values": {"unscreened_plasma_energy_of_free_electrons_eV": 3.18, "lowest_plasmon_eV": 19.66, "interband_onset_eV": null, "reflectance_percent": {"450 nm": 59, "550 nm": 62, "633 nm": 66, "650 nm": 66}, "permittivity_at_633_nm": {"ε1": -9.3, "ε2": 29}, "interband_ε2": {"0.5 eV": 119, "0.75 eV": 82, "1 eV": 76, "1.25 eV": 62, "1.5 eV": 46, "2 eV": 28, "3 eV": 17, "5 eV": 11}, "plasmonic_quality_−ε1/ε2_at_633_nm": 0.32, "colour_CIELAB": {"L*": 83, "a*": 0, "b*": 3, "C*": 3}, "sunlight_absorbed_by_an_opaque_piece_percent": 33, "daylight_through_a_10_nm_film_percent": 16, "absorption_of_a_small_sphere_in_water_um2_per_um3": {"400 to 700 nm": 12, "700 to 1350 nm": 2.8}, "mean_interband_ε2_from_800_to_2500_nm": 73}, "structure": {"cell": {"a": 5.159}, "sites": [["Nb", "6f", 0.2452, 0, 0.5], ["Mn", "1a", 0, 0, 0], ["Ga", "1b", 0.5, 0.5, 0.5]], "relaxed_in": "r²SCAN", "starting_structure": "a calculated one from the Alexandria database"}, "ground_state": {"method": "r²SCAN", "program": "dft", "energy_above_hull_meV_per_atom": 0, "magnetic_order": "ferrimagnetic"}, "notes_on_the_results": {"notes": ["The mean ε₁ first rises through zero at 0.27 eV, but with an ε₂ of 164 that is too damped to count as a plasmon. The lowest zero that is sharp, or has little loss, is the plasmon at 19.66 eV.", "The mean ε₂ of the transitions between bands is already over 1 at 0.3 eV, the lowest energy that is looked at, so no onset is given. A clear window, in which it stays under 1 just above the plasmon, is looked for only where the plasmon lies under 5 eV.", "The absorption of a small sphere of it in water has no strong, clear peak between 0.5 and 5 eV, but rises to 48 μm² per μm³ by 5 eV. The sphere's plasmon needs ε₁ near −3.5 and a small ε₂."]}, "run_times": {"this_property": ["r²SCAN single point with independent-particle optics (8 atoms, 686 k-points, 132 bands, k·p interpolation between the k-points, spin-polarised): 2.7 min on 4 vCPUs (AMD EPYC)."]}}